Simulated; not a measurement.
{"formula": "LaPd2In4", "space_group": "Pnma", "property": "relaxed structure and formation energy", "method": {"name": "r²SCAN", "program": "dft", "known_error": "On alloys and other crystals with few anions or none in our tests, it missed measured formation enthalpies by 0.05 eV per atom and volumes by 1.5% on average. Its competing phases and elements may have used any of our builds. Put on one zero, their energies agreed within 0.13 meV per atom in nine of ten, but about one magnetic run in fifty ended in another state."}, "notes": ["A learned potential took the relaxation's first steps, and DFT finished it. No distortion of lower symmetry was looked for, except any that an order of spins or orbitals brings, so the crystal may be unstable against one.", "The hull is built from a list of measured and predicted phases of these elements, in the same method. Most of those were relaxed by a learned potential and then loosely by DFT, which in a few left the potential's cell as it was.", "In our tests the cohesive energies of 22 transition metals missed by 0.4 eV per atom on average, and a compound carries its elements' errors in proportion.", "The states at the Fermi level are averaged over about 0.1 eV.", "A label such as Pd1 counts that element's sites, in the structure's order.", "The formation energy is relative to double hcp La, fcc Pd (ferromagnetic in r²SCAN, unlike the real metal; the moments lower that metal by about 10 meV per Pd atom) and tetragonal In.", "Our list of phases has no other structure of this formula, so none was compared."], "structure": {"cell": {"a": 18.627, "b": 4.639, "c": 7.199}, "sites": [["La", "4c", 0.1395, 0.25, 0.0187], ["Pd", "4c", 0.2174, 0.25, 0.5322], ["Pd", "4c", 0.462, 0.25, 0.7469], ["In", "4c", 0.0714, 0.25, 0.4956], ["In", "4c", 0.3064, 0.25, 0.231], ["In", "4c", 0.3154, 0.25, 0.8246], ["In", "4c", 0.4656, 0.25, 0.341]], "relaxed_in": "r²SCAN", "before_relaxation": {"source": "a calculated one from the Alexandria database", "space_group": "Pnma", "cell": {"a": 18.777, "b": 4.675, "c": 7.226}, "sites": [["La", "4c", 0.1401, 0.25, 0.0185], ["Pd", "4c", 0.2176, 0.25, 0.5298], ["Pd", "4c", 0.4611, 0.25, 0.7442], ["In", "4c", 0.0712, 0.25, 0.4976], ["In", "4c", 0.3074, 0.25, 0.2301], ["In", "4c", 0.3151, 0.25, 0.8212], ["In", "4c", 0.4655, 0.25, 0.3424]]}}, "values": {"formation_energy_eV_per_atom": -0.688, "energy_above_hull_meV_per_atom": 0, "cohesive_energy_eV_per_atom": 3.79, "band_gap_eV": 0.0, "states_at_fermi_level_per_eV_per_atom": 0.37, "unenhanced_sommerfeld_coefficient_mJ_per_K2_per_mol_of_atoms": 0.87, "density_g_per_cm3": 8.66, "volume_Å3_per_atom": 22.22, "magnetic_order": "none", "dimensions_of_bonding": 3, "is_polar": false, "nearest_neighbours_Å": {"Pd–In": 2.73, "La–In": 3.27}, "neighbours": {"La": "11 In at 3.27 to 3.97 Å and 6 Pd at 3.41 to 3.82 Å [1 more Pd at 3.97 Å]", "Pd1": "7 In at 2.73 to 2.83 Å and 2 La at 3.53 Å", "Pd2": "7 In at 2.76 to 3.00 Å and 2 La at 3.41 Å", "In1": "4 Pd (1 at 2.73, 1 at 2.76 and 2 at 3.00 Å), 9 In at 3.12 to 3.66 Å and 2 La at 3.66 and 3.97 Å", "In2": "3 Pd (1 at 2.73 and 2 at 2.76 Å), 4 In (1 at 2.93, 1 at 3.07 and 2 at 3.31 Å) and 3 La (2 at 3.27 and 1 at 3.46 Å)", "In3": "4 Pd (2 at 2.79 and 2 at 2.83 Å), 5 In (1 at 2.93, 2 at 3.31 and 2 at 3.37 Å) and 3 La (2 at 3.31 and 1 at 3.56 Å)", "In4": "3 Pd (2 at 2.76 and 1 at 2.92 Å), 6 In at 3.07 to 3.50 Å and 3 La (2 at 3.29 and 1 at 3.39 Å)"}, "lowest_mixture_of_other_formulas": [{"formula": "La4Pd10In21", "space_group": "C2/m", "share_of_atoms": 0.745, "formation_energy_eV_per_atom": -0.649, "structure_is_from": "the Materials Project"}, {"formula": "La5Pd6In11", "space_group": "Cmmm", "share_of_atoms": 0.201, "formation_energy_eV_per_atom": -0.775, "structure_is_by_analogy": true}, {"formula": "La2Pd3In4", "space_group": "Pnma", "share_of_atoms": 0.055, "formation_energy_eV_per_atom": -0.801, "structure_is_from": "OQMD"}], "energy_above_that_mixture_meV_per_atom": -5}, "notes_on_the_results": {"notes": ["The relaxed crystal is itself among the listed phases, one built by analogy with a form of CePd₂In₄.", "No lower state came from starting with parallel spins."]}, "run_times": {"relaxation_and_ground_state": ["The learned potential PET-MAD, first guess at the structure, which DFT may not use (28 atoms): 17 s on 4 vCPUs (AMD EPYC).", "r²SCAN single point, 2 runs (28 atoms): 36 s (16 k-points, spin-polarised) and 51 s (48 k-points, light settings) on 4 vCPUs (Intel Xeon).", "r²SCAN single point, 3 runs (28 atoms): from 32 s to 53 s (both of those: 48 k-points, spin-polarised, light settings) on 16 vCPUs (Intel Xeon), summing to 2.1 min.", "r²SCAN relaxation, 2 runs (28 atoms): 36 s (140 k-points, 4 steps) and 64 s (80 k-points, 5 steps) on 16 vCPUs.", "r²SCAN single point with band energies (28 atoms, 84 k-points, bands at 102 k-points): 84 s on 16 vCPUs (Intel Xeon).", "Together these used 89 vCPU-minutes."]}}